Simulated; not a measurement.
{"formula": "PbWO4", "space_group": "I4_1/a", "property": "the elastic constants, and the bulk, shear and Young's moduli", "method": {"name": "small strains, starting from the crystal as relaxed in revTPSS", "program": "VASP 6.6.1", "run_in": "revTPSS", "as_run": ["VASP strained the relaxed crystal, in revTPSS."], "in_general": "The cell is strained slightly along each independent direction, its atoms are relaxed, and the elastic constants are read from the stresses, in the ground state's own method and magnetic order. The moduli are Hill's means for a dense polycrystal at 0 K. They say how a perfect crystal gives at first, and nothing of when it yields or breaks. Our DFT code, VASP or ABINIT gives the forces and stresses, and our own scripts fit the constants to them. Outside our DFT code they also relax the atoms, and they correct VASP's stress for its cutoff."}, "notes": ["VASP strained the relaxed crystal, in revTPSS."], "values": {"bulk_modulus_in_GPa": 71, "shear_modulus_in_GPa": 25, "Young's_modulus_in_GPa": 66}, "structure": {"origin_choice": 2, "cell": {"a": 5.491, "c": 12.013}, "sites": [["Pb", "4a", 0, 0.25, 0.125], ["W", "4b", 0, 0.25, 0.625], ["O", "16f", 0.1433, 0.0181, 0.708]], "relaxed_in": "revTPSS", "starting_structure": "a measured one from the Crystallography Open Database"}, "notes_on_the_results": {"notes": ["Elastic constants in GPa (atoms relaxed under strains of about 1%, x along a and y in the plane of a and b): C₁₁ = 109, C₁₂ = 67.2, C₁₃ = 50.2, C₃₃ = 91.8, C₄₄ = 23.2, C₆₆ = 39.0, C₁₆ = −13.1.", "A polycrystal, by Hill's mean: bulk modulus 70.8 GPa, shear modulus 24.7 GPa, Young's modulus 66.3 GPa, Poisson's ratio 0.34."]}, "run_times": {"this_calculation": ["The learned potential PET-OMat, finite-difference Hessian to precondition DFT's relaxation, 5 runs (12 atoms): 8 to 9 s each on 4 vCPUs (Intel Xeon), summing to 42 s.", "VASP, revTPSS relaxation in a fixed cell for the elastic constants, 5 runs (12 atoms, 128 k-points): from 1.9 min (1 step) to 13 min (4 steps) on 16 vCPUs, summing to 49 min.", "Together these used 13 vCPU-hours."]}}